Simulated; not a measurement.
{"formula": "PtRhF6", "space_group": "C2", "property": "refractive index and optical absorption", "method": {"name": "r²SCAN by independent particles, moved to HSE06's gap, without excitons, local fields, phonons or spin–orbit coupling", "program": "dft", "known_error": "We have no test on magnets, and in our tests on 54 other crystals with direct gaps over 1.2 eV, it missed the refractive index measured below the gap by 3% on average."}, "notes": ["Spin–orbit coupling, which is left out, may change the gap and this spectrum.", "The onsets share the error of HSE06's gap. In our one test on a magnet of a 4d or 5d metal HSE06's gap was about 2 eV wider than the measured one, and in 44 magnetic insulators of 3d metals it missed by 0.7 eV on average.", "The remaining notes are on the crystal's structure and ground state.", "The magnetic orders were compared without spin–orbit coupling, which is strong on Pt, and can change which is lowest.", "r²SCAN can choose the wrong magnetic order, or give one to a crystal that really has none."], "caution": "Some of these results are doubtful; see the notes after them.", "values": {"refractive_index_at_long_wavelengths": 2.17, "electronic_permittivity": 4.69, "refractive_index_at_589_nm": 2.46, "refractive_index_at_589_nm_by_polarisation": {"at 34° from a": 2.23, "along b": 2.3, "at 29° from c": 2.82}, "birefringence_at_long_wavelengths": 0.283, "birefringence_at_589_nm": 0.59, "abbe_number": null, "onset_of_direct_absorption_at_1_per_μm_eV": 2.41, "onset_above_band_gap_eV": 0.22, "onset_of_direct_absorption_at_10_per_μm_eV": 2.58, "direct_absorption_at_589_nm_per_μm": 0, "efficiency_of_an_ideal_solar_cell_0.5_μm_thick_by_direct_absorption_percent": 12.7}, "structure": {"cell": {"a": 4.965, "b": 8.363, "c": 4.716, "beta": 94.36}, "sites": [["Pt", "2a", 0, 0, 0], ["Rh", "2b", 0, 0.6687, 0.5], ["F", "4c", 0.1463, 0.5045, 0.2641], ["F", "4c", 0.1578, 0.1741, 0.2512], ["F", "4c", 0.1701, 0.8318, 0.2514]], "relaxed_in": "r²SCAN", "starting_structure": "a calculated one from the Alexandria database"}, "ground_state": {"method": "r²SCAN", "program": "dft", "energy_above_hull_meV_per_atom": 37, "magnetic_order": "antiferromagnetic", "kind_of_order_is_decided_in_this_method": false}, "notes_on_the_results": {"notes": ["Every transition is moved up by 1.54 eV, which makes the least direct gap 2.41 eV, as in HSE06. The band gap in HSE06 is 2.20 eV, and without phonons nothing is absorbed between the two.", "The transition across r²SCAN's least direct gap is weak: its Kane energy 2|p|²/m is 0.21 eV, as a mean over polarisations. No transition at that point up to 3.0 eV higher has a mean Kane energy of 1 eV.", "Some polarisation reaches 1 per μm at 2.41 eV, and at 2.55 eV all of them do, a spread of 0.14 eV. The first polarisation lies at 40° from c and the last at 45° from a, 90° apart.", "Up to 9 eV, the mean ε₂, smoothed by 0.1 eV, has peaks of 4.5 at 2.7 eV, 3.7 at 3.9 eV, 2.9 at 5.2 eV and 4.2 at 8.3 eV.", "The mean index rises by 0.5639 from 656 to 486 nm, for an Abbe number of 2.6, which doesn't count, since the crystal absorbs at or near those wavelengths.", "Sunlight (AM1.5G) offers 10.7 mA/cm² above the band gap of 2.20 eV, of which a film 500 nm thick on a mirror, with no reflection at its front, absorbs 7.3 by direct transitions. With only the radiative loss of a perfect absorber with that gap, a film's efficiency would be 12.7%. That is as uncertain as the absorption near the edge.", "The shift exceeds the gap that it corrects, so the strength of the absorption near the edge is uncertain. Where that absorption is strong, the index is uncertain too, even at long wavelengths. In a magnet one shift for all transitions is crude, and those within an ion's own shell, which colour many such crystals, are missing. If p, d or f levels of Pt form a band edge, spin–orbit coupling mixes them, which can brighten a weak or forbidden transition, though not one that parity forbids, and can shrink the spread between polarisations.", "The remaining notes are on the crystal's structure and ground state.", "The crystal's relaxation began in space group P312 with 8 atoms in the primitive cell, and didn't keep that symmetry.", "The magnetic order is undecided, since the states that were compared may fill their orbitals differently.", "Against the structure on which the magnetic orders were first compared, the lowest one's relaxation strains the crystal by up to 4.7% and shifts atoms by up to 0.09 Å.", "Without a U, the gap in r²SCAN of a compound with moments on an open d shell can be several times too narrow."]}, "run_times": {"this_property": ["HSE06 single point with band energies (16 atoms, 36 k-points, bands at 8 k-points, spin-polarised): 58 s on 16 vCPUs (AMD EPYC).", "r²SCAN single point with independent-particle optics (16 atoms, 600 k-points, 142 bands, k·p interpolation between the k-points, spin-polarised): 3.2 min on 16 vCPUs (AMD EPYC).", "r²SCAN single point with independent-particle optics (16 atoms, 600 k-points, 1 k-point for the optics, 41 empty bands, spin-polarised): 88 s on 16 vCPUs (AMD EPYC).", "Together these used 90 vCPU-minutes."]}}